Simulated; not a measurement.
{"formula": "BaGeV2O8", "space_group": "C2/m", "property": "elastic stiffness", "method": {"name": "r²SCAN, from the stresses under strains of about 1% with the atoms relaxed, at 0 K", "program": "dft", "known_error": "In our tests of r²SCAN on semiconductors and insulators without moments, the bulk modulus was typically 6% from the measured one (167 crystals), and the shear modulus 4%, mostly too high (57)."}, "notes": ["The constants are the independent ones, in Voigt's notation, with x along a and y in the plane of a and b.", "The first three moduli are a polycrystal's, as Hill's means of Reuss's and Voigt's bounds, and they give the sound speeds and the Debye temperature. The hydrostatic bulk modulus is a single crystal's, in the limit of zero pressure. The minimum conductivity is Cahill's estimate of what vibrations alone would carry in the same solid fully disordered, at high temperature, and isn't the crystal's.", "An elastically stable crystal can still have unstable vibrations.", "The remaining notes are on the crystal's structure and ground state.", "In our tests on thirteen oxides of pentavalent V, the gap in r²SCAN was from 13% narrower than the measured one to 30% wider, and more often wider."], "caution": "Some of these results are doubtful; see the notes after them.", "structure": {"cell": {"a": 8.5, "b": 5.482, "c": 7.571, "beta": 94.2}, "sites": [["Ba", "2a", 0, 0, 0], ["Ge", "2c", 0, 0, 0.5], ["V", "4i", 0.3715, 0, 0.7001], ["O", "4i", 0.2184, 0, 0.5456], ["O", "4i", 0.3163, 0, 0.9055], ["O", "8j", 0.0156, 0.2366, 0.3216]], "relaxed_in": "r²SCAN", "starting_structure": "a calculated one, made by putting other elements into a structure from the Materials Project or the Crystallography Open Database and relaxing it with the learned potential PET-OMat"}, "values": {"bulk_modulus_GPa": 60.3, "shear_modulus_GPa": 36.4, "young_modulus_GPa": 90.9, "poisson_ratio": 0.25, "elastically_stable": true, "elastic_constants_GPa": {"C11": 77.2, "C12": 44.2, "C13": 25.9, "C22": 188, "C23": 55.9, "C33": 119, "C44": 39.8, "C55": 30.7, "C66": 38.6, "C15": -20.1, "C25": -9.9, "C35": -8.3, "C46": -5.8}, "density_g_per_cm3": 4.15, "hydrostatic_bulk_modulus_GPa": 50.0, "bulk_modulus_bounds_GPa": [50.0, 70.7], "shear_modulus_bounds_GPa": [33.8, 39.0], "universal_anisotropy_index": 1.2, "bulk_over_shear_modulus": 1.66, "young_moduli_along_x_y_z_GPa": [55.4, 147, 99.5], "linear_compressibilities_along_x_y_z_per_TPa": [13.1, 1.06, 5.79], "longitudinal_sound_speed_km_per_s": 5.12, "transverse_sound_speed_km_per_s": 2.96, "mean_sound_speed_km_per_s": 3.29, "debye_temperature_K": 400, "minimum_lattice_thermal_conductivity_W_per_m_K": 1.0}, "ground_state": {"method": "r²SCAN", "program": "dft", "energy_above_hull_meV_per_atom": 0, "magnetic_order": "none"}, "notes_on_the_results": {"notes": ["The crystal is so anisotropic that its polycrystal's bulk modulus, and what follows from that, is only a rough guide."]}, "run_times": {"this_property": ["r²SCAN relaxation in a fixed cell for the elastic constants, 9 runs (12 atoms, 108 k-points): from 8 s (1 step) to 17 s (6 steps) on 16 vCPUs (AMD EPYC), summing to 2.2 min."]}}